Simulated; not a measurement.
{"formula": "Cs5AtCl4", "space_group": "I4/m", "property": "band gap", "method": {"name": "HSE06, without phonons or spin–orbit coupling, but for the values that name the coupling", "program": "dft", "known_error": "We have no test against measurement on compounds of At, and in our tests on ten ionic halides to which it gave 4 to 6 eV, HSE06 was 1.1 to 2.6 eV narrower than the measured band gap."}, "notes": ["The change that spin–orbit coupling makes to the gap is from HSE06 made self-consistent with it.", "Coordinates of k are in the reciprocal axes of the conventional cell.", "The remaining notes are on the crystal's structure and ground state.", "Nearly all the compounds of At from which the hull is built are copies of like elements' compounds, so a missing competing phase is likelier than usual.", "Spin–orbit coupling, left out unless a result names it, is strong in At. In our r²SCAN tests it raised four astatides' formation energies by 0.2 eV per At atom, lowered KAtF₄'s by as much, and narrowed the astatides' gaps by up to 0.9 eV."], "values": {"band_gap_eV": 4.69, "gap_type": "indirect, but nearly direct", "valence_top_at": "zone-boundary point k = (1, 0, 0)", "conduction_bottom_at": "Γ", "least_direct_gap_eV": 4.7, "least_direct_gap_at": "Γ", "band_gap_with_spin_orbit_eV": 4.05, "gap_type_with_spin_orbit": "direct, or nearly so", "least_direct_gap_with_spin_orbit_eV": 4.05}, "structure": {"cell": {"a": 11.214, "c": 7.201}, "sites": [["Cs", "2a", 0, 0, 0], ["Cs", "8h", 0.1787, 0.3899, 0], ["At", "2b", 0, 0, 0.5], ["Cl", "8h", 0.1097, 0.6988, 0]], "relaxed_in": "r²SCAN+rVV10", "starting_structure": "a guess, made by putting other elements into another crystal's structure, with its cell estimated from like compounds, by learned potentials and a fit to DFT's volumes"}, "ground_state": {"method": "r²SCAN+rVV10", "program": "dft", "energy_above_hull_meV_per_atom": 67, "band_gap_eV": 4.13, "band_gap_with_spin_orbit_eV": 3.53, "magnetic_order": "none"}, "run_times": {"this_property": ["HSE06 single point with band energies, 2 runs (10 atoms, 3×3×3 k-mesh): 21 s (bands at 1 k-point) and 29 s (bands at 4 k-points) on 16 vCPUs (Intel Xeon).", "HSE06+SOC single point with band energies (10 atoms, 3×3×3 k-mesh, bands at 1 k-point): 3.0 min on 32 vCPUs (Intel Xeon).", "Together these used 1.8 vCPU-hours."]}}